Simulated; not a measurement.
{"formula": "FeGa3", "space_group": "P4_2/mnm", "property": "relaxed structure and ground state", "method": {"name": "vdW-DF2", "program": "VASP 6.6.1", "in_general": "The crystal is relaxed with density functional theory in VASP, a plane-wave PAW code, using vdW-DF2, a nonlocal van der Waals functional, with spin. DFT starts from a learned potential's guess (PET-MAD or PET-OMat) where that lies near the starting structure, and from the starting structure too where the guess goes far. A few collinear magnetic orders are tried wherever a moment survives, and the relaxation keeps the starting symmetry unless such an order lowers it. All this is at 0 K, for perfectly ordered crystals, without zero-point energy, spin–orbit coupling or a Hubbard U. VASP gives the energies, forces and stresses, and our own optimiser moves the atoms and the cell, with the stress corrected for the finite cutoff."}, "values": {"volume_Å3_per_atom": 17.87, "density_g_per_cm3": 6.16, "formation_energy_eV_per_atom": -0.083, "band_gap_eV": 0.58, "least_direct_gap_eV": 0.69, "magnetic_order": "none"}, "structure": {"cell": {"a": 6.458, "c": 6.857}, "sites": [["Fe", "4f", 0.1603, 0.1603, 0], ["Ga", "4c", 0, 0.5, 0], ["Ga", "8j", 0.3457, 0.3457, 0.2642]], "relaxed_in": "vdW-DF2", "starting_structure": "a measured one from the Crystallography Open Database", "before_relaxation": {"space_group": "P4_2/mnm", "cell": {"a": 6.263, "c": 6.555}, "sites": [["Fe", "4f", 0.1563, 0.1563, 0], ["Ga", "4c", 0, 0.5, 0], ["Ga", "8j", 0.3444, 0.3444, 0.262]]}}, "measured": ["Measured at an unlisted temperature: a = 6.263 Å and c = 6.555 Å (Häussermann et al., Journal of Solid State Chemistry 165, 94, 2002; COD 1534868). The relaxed volume is 11.2% larger. In the measured cell, the relaxed fractional coordinates put every atom within 0.04 Å of its measured place."], "notes_on_the_results": {"notes": ["Relaxed FeGa₃: space group P4_2/mnm, 16 atoms in the primitive cell, 17.87 Å³ per atom, 6.16 g/cm³", "Neighbours: Fe has 8 Ga (2 at 2.43, 2 at 2.48 and 4 at 2.60 Å) and 1 Fe at 2.93 Å. Ga1 has 2 Fe at 2.43 Å (180° apart) and 8 Ga (4 at 2.93 and 4 at 3.04 Å). Ga2 has 3 Fe (1 at 2.48 and 2 at 2.60 Å) and 5 Ga (1 at 2.82, 2 at 2.93 and 2 at 3.04 Å).", "Formation energy: −0.083 eV per atom, from ferromagnetic bcc Fe (space group Im-3m) and α-Ga (space group Cmce).", "Magnetism: no moments survive from a start with parallel spins.", "Band gap (vdW-DF2): 0.58 eV, indirect, from a point near k = (0.43, 0.38, 0.5) to a point near k = (0.01, 0.01, 0.38). The least direct gap is 0.69 eV, at a point near k = (0.43, 0.43, 0). Here k is in the reciprocal axes of the conventional cell."]}, "run_times": {"this_calculation": ["VASP, vdW-DF2 single point, 3 runs (16 atoms): from 76 s (3×3×3 k-mesh, spin-polarised, light settings) to 2.2 min (128 k-points) on 32 vCPUs (AMD EPYC), summing to 5.0 min.", "The learned potential PET-OMat, finite-difference Hessian to precondition DFT's relaxation (16 atoms): 10 s on 4 vCPUs (AMD EPYC).", "VASP, vdW-DF2 relaxation (16 atoms, 36 k-points, 3 steps): 2.9 min on 32 vCPUs (AMD EPYC).", "VASP, vdW-DF2 single point with band energies (16 atoms, 5×5×5 k-mesh, bands at 124 k-points): 7.5 min on 32 vCPUs (AMD EPYC).", "Together these used 8.3 vCPU-hours."]}}